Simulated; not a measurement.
{"material": "amorphous SiO₂/largely crystalline HfO₂ with an oxide layer of 75% Sc and 25% La", "family": "dipole layers between amorphous silica and largely crystalline hafnia", "design": {"dopant": "La", "codopant": "Sc", "share": 75}, "added_cations_1e14_per_cm2": {"La": 1.81, "Sc": 5.44}, "method": "Learned potentials made this structure. NEP89 quenched the two films, and PET-MAD relaxed them, and then, with every mass set to 25 u, melted the middle of the stack at 5000 K, held it at 3200 K for 4.5 ps, cooled it to 1400 K in 9 ps and then to 100 K, and relaxed it. r²SCAN at 500 eV (PAW, Γ point, dipole correction) then relaxed it for up to 12 steps, towards 0.12 eV/Å. Atoms tagged 0 stayed where the potentials put them, and those tagged 2 moved as one body. The undoped stacks' and crystalline oxides' values were calculated beforehand in the DFT code, with the same PAW files. A threshold shift is the vacuum step of a blank, which is the same stack with a layer of HfO₂, less this stack's.", "check_against_measurements": "This method missed its check: for six elements, differences between mean shifts were 0.32 V off, where 0.25 was allowed and predicting no change gives 0.44. That supports a large change's direction, and not its size. The other quantities are unchecked. Measured with Sc alone, in other stacks: −0.05 V for a whole film of its oxide, with fixed charge taken out (Adachi et al., ECS Transactions 11(4), 157, 2007).", "limits": "There is no silicon channel, gate metal or fixed charge, and the layer was put at the interface by hand. The potentials have no explicit long-range electrostatics. PET-MAD's energies favour large dipoles more than r²SCAN's do, so it probably exaggerates differences between layers. The slab's free faces can set its gap. The melt's height is fixed by an assumed volume for each oxide, which the added thickness mostly repeats.", "note": "This is one small glass. Its step scatters from glass to glass by 0.6 to 1.2 V, depending on the layer, so only the mean of many is a prediction. A state's shares are as the DFT code divides it among the atoms, and another division would give other shares.", "zero_of_the_shifts": "The blank only adds HfO₂ to HfO₂, which should shift nothing, yet its vacuum step lies 0.26 ± 0.05 V from that of the stack with no layer, for an unknown cause. So the zero of these shifts is unsure by about that much, and those from the blank were mostly more negative than the measured ones.", "threshold_shift_of_all_cells_V": {"mean": -0.344, "standard_error": 0.061, "cells": 128, "mean_from_the_stack_with_no_layer": -0.079}, "r2SCAN": {"vacuum_step_hafnia_less_silica_eV": -0.758, "slab_gap_eV": 4.237, "highest_filled_state_shares": {"O": 0.95, "Si": 0.0, "Hf": 0.04, "La": 0.0, "Sc": 0.0}, "lowest_empty_state_shares": {"O": 0.3, "Si": 0.01, "Hf": 0.12, "La": 0.07, "Sc": 0.49}, "threshold_shift_V": -1.138, "largest_force_left_eV_per_angstrom": 0.123, "dopants": {"La": {"effective_coordination_number": 4.81, "oxygen_bond_angstrom": 2.408, "share_of_its_oxygens_on_Si": 0.73, "share_of_its_oxygens_on_Hf": 0.36}, "Sc": {"effective_coordination_number": 4.75, "oxygen_bond_angstrom": 2.08, "share_of_its_oxygens_on_Si": 0.65, "share_of_its_oxygens_on_Hf": 0.39}}, "Si_O_Si_bridges": 39, "oxygens_on_one_Si": 18, "O_O_bonds": 0}, "structure_from_the_learned_potentials": {"cell_angstrom": [10.5, 10.5, 29.0], "elements": "O O O O Si Si O Si Si Si Si O O Si O O O O Si O O O Si O O O Si Si O Si Si Si Si O O O O Si O O O Si O Si O O O O Si O O O O O O Si Si O Si O O O O O Si O O O O Si O O Hf O O O O O O O O O O O O O O Hf O Hf O Hf O O Hf O O O O O Hf Hf O Hf O O O O O Hf O Hf Hf Hf O Hf O Hf O Hf O O O O O O Hf Hf Hf O Hf O O O Hf Hf Hf O O O O Hf Hf O La O O O Sc La O O Sc Sc O O O Sc O O O O Sc Sc", "tags": "11100110101111110100100100100100010101110111101110000011010011101010010111211112112221122211221212112121222222211222121212121112221211212112111211111111111111111111", "positions_angstrom": [[1.774, 4.096, 11.248], [7.573, 6.128, 16.332], [10.282, 5.47, 13.269], [1.158, 9.436, 7.309], [10.282, 9.322, 8.116], [8.132, 0.551, 15.464], [2.82, 9.024, 14.505], [3.871, 9.848, 6.624], [2.64, 2.424, 14.998], [7.702, 5.45, 6.575], [3.569, 0.342, 9.479], [3.836, 6.966, 10.577], [1.201, 6.454, 10.494], [9.585, 6.892, 13.469], [5.988, 8.356, 11.245], [1.82, 2.406, 16.34], [6.388, 6.367, 6.376], [0.162, 2.041, 11.487], [8.786, 3.986, 8.968], [4.925, 8.612, 6.454], [10.223, 4.427, 9.539], [4.45, 1.598, 8.945], [5.206, 7.167, 7.137], [7.053, 0.173, 11.754], [5.641, 7.363, 8.702], [8.546, 9.056, 5.536], [2.434, 7.088, 11.362], [4.771, 2.083, 7.432], [7.656, 3.997, 5.841], [1.225, 4.906, 9.976], [1.164, 9.407, 5.698], [3.706, 4.853, 8.032], [9.131, 0.048, 5.939], [4.964, 4.63, 9.105], [3.899, 6.18, 7.096], [7.601, 3.678, 10.078], [9.299, 10.493, 7.568], [6.085, 4.331, 10.31], [4.787, 9.939, 13.123], [2.673, 6.446, 12.839], [9.624, 7.906, 7.655], [0.179, 8.745, 11.241], [8.012, 6.853, 13.835], [5.663, 9.887, 11.703], [4.479, 10.287, 10.661], [0.422, 7.996, 5.29], [2.049, 0.692, 10.031], [6.271, 5.875, 10.85], [5.457, 7.168, 10.305], [3.931, 3.467, 7.2], [6.352, 2.299, 7.3], [4.395, 0.877, 6.389], [0.125, 0.099, 5.232], [2.744, 9.601, 5.439], [6.065, 2.85, 16.342], [1.195, 0.831, 11.437], [9.46, 7.758, 6.019], [10.49, 10.23, 11.876], [7.792, 2.586, 6.646], [8.871, 6.288, 5.799], [10.44, 7.642, 14.698], [5.361, 3.467, 11.449], [8.405, 2.005, 16.187], [8.246, 1.367, 5.656], [3.278, 10.331, 13.64], [8.867, 2.793, 7.857], [2.349, 0.555, 12.546], [2.251, 5.004, 8.731], [7.91, 5.144, 8.181], [6.882, 6.334, 14.892], [3.472, 9.816, 8.212], [10.402, 9.087, 9.694], [2.107, 2.72, 18.259], [3.426, 8.193, 17.932], [1.519, 9.576, 23.765], [6.054, 7.869, 18.017], [7.707, 9.748, 16.377], [0.42, 10.141, 17.081], [5.8, 6.156, 19.903], [6.762, 6.078, 23.768], [5.77, 9.562, 20.028], [6.028, 4.627, 18.04], [1.834, 7.826, 21.948], [9.577, 9.581, 23.716], [9.573, 6.086, 23.723], [1.761, 2.936, 13.732], [3.82, 3.555, 14.925], [5.614, 0.829, 23.337], [4.364, 4.336, 21.755], [8.206, 6.082, 22.246], [8.483, 9.514, 20.161], [4.634, 7.863, 19.633], [4.364, 0.829, 21.75], [7.089, 4.331, 21.952], [7.318, 6.186, 18.36], [7.088, 0.83, 21.952], [3.256, 6.106, 19.88], [4.32, 6.088, 23.713], [8.534, 6.128, 20.043], [0.898, 4.409, 18.109], [5.618, 4.33, 23.34], [4.545, 0.743, 19.549], [7.088, 7.83, 21.955], [4.717, 4.353, 19.636], [1.837, 0.829, 21.948], [9.616, 0.83, 21.762], [9.576, 2.58, 23.717], [6.762, 9.58, 23.768], [1.834, 4.332, 21.942], [2.952, 9.578, 22.232], [4.321, 9.581, 23.705], [9.66, 0.837, 19.738], [1.872, 9.536, 18.351], [0.371, 0.828, 23.343], [9.615, 4.332, 21.763], [5.613, 7.829, 23.341], [8.567, 2.644, 20.165], [0.372, 4.329, 23.344], [8.685, 7.986, 18.08], [0.369, 7.827, 23.346], [3.201, 9.541, 20.109], [1.518, 6.075, 23.766], [0.477, 9.648, 19.795], [1.518, 2.582, 23.759], [5.56, 0.169, 17.815], [3.276, 2.663, 20.055], [7.275, 2.714, 17.985], [2.954, 6.08, 22.235], [8.204, 9.58, 22.244], [4.321, 2.581, 23.704], [9.921, 4.301, 19.61], [6.762, 2.58, 23.764], [0.803, 7.72, 17.948], [2.947, 0.791, 18.206], [8.206, 2.58, 22.243], [9.966, 7.777, 19.674], [2.953, 2.581, 22.23], [5.756, 2.477, 19.404], [8.158, 0.877, 18.433], [9.616, 7.827, 21.762], [0.543, 6.078, 19.859], [2.015, 6.078, 18.176], [7.197, 9.566, 18.529], [4.363, 7.828, 21.752], [3.696, 4.247, 12.665], [7.052, 1.0, 14.312], [0.479, 2.316, 19.398], [9.722, 7.768, 12.073], [0.134, 3.569, 12.778], [4.923, 9.144, 16.101], [5.61, 7.315, 15.022], [9.336, 10.414, 14.573], [9.75, 8.867, 16.29], [4.966, 4.458, 16.273], [8.824, 2.764, 13.33], [6.26, 4.842, 14.496], [3.442, 0.993, 14.781], [7.305, 2.989, 14.671], [8.536, 4.317, 18.16], [3.515, 4.273, 17.94], [1.791, 8.561, 11.527], [2.536, 6.227, 16.173], [1.975, 7.187, 14.636], [8.667, 0.822, 12.748]]}, "structure_after_r2SCAN": {"cell_angstrom": [10.5, 10.5, 29.0], "elements": "O O O O Si Si O Si Si Si Si O O Si O O O O Si O O O Si O O O Si Si O Si Si Si Si O O O O Si O O O Si O Si O O O O Si O O O O O O Si Si O Si O O O O O Si O O O O Si O O Hf O O O O O O O O O O O O O O Hf O Hf O Hf O O Hf O O O O O Hf Hf O Hf O O O O O Hf O Hf Hf Hf O Hf O Hf O Hf O O O O O O Hf Hf Hf O Hf O O O Hf Hf Hf O O O O Hf Hf O La O O O Sc La O O Sc Sc O O O Sc O O O O Sc Sc", "tags": "11100110101111110100100100100100010101110111101110000011010011101010010111211112112221122211221212112121222222211222121212121112221211212112111211111111111111111111", "positions_angstrom": [[1.718, 4.254, 11.263], [8.051, 6.635, 16.221], [10.389, 5.633, 13.44], [1.158, 9.436, 7.309], [10.282, 9.322, 8.116], [8.474, 0.902, 15.365], [2.956, 9.306, 14.581], [3.871, 9.848, 6.624], [2.888, 2.713, 14.932], [7.702, 5.45, 6.575], [3.588, 0.343, 9.484], [3.899, 6.944, 10.581], [1.255, 6.583, 10.404], [9.783, 7.113, 13.532], [6.033, 8.394, 11.245], [2.13, 2.752, 16.306], [6.388, 6.367, 6.376], [0.229, 2.154, 11.569], [8.786, 3.986, 8.968], [4.925, 8.612, 6.454], [10.212, 4.497, 9.52], [4.45, 1.598, 8.945], [5.206, 7.167, 7.137], [7.142, 0.241, 11.701], [5.641, 7.363, 8.702], [8.546, 9.056, 5.536], [2.477, 7.223, 11.288], [4.771, 2.083, 7.432], [7.656, 3.997, 5.841], [1.201, 5.015, 9.954], [1.164, 9.407, 5.698], [3.706, 4.853, 8.032], [9.131, 0.048, 5.939], [4.959, 4.63, 9.119], [3.899, 6.18, 7.096], [7.611, 3.669, 10.07], [9.299, 10.493, 7.568], [6.112, 4.345, 10.304], [4.907, 10.088, 13.109], [2.667, 6.668, 12.802], [9.624, 7.906, 7.655], [0.301, 8.877, 11.2], [8.181, 7.211, 13.714], [5.754, 9.954, 11.67], [4.525, 10.291, 10.647], [0.422, 7.996, 5.29], [2.096, 0.783, 10.042], [6.317, 5.892, 10.828], [5.513, 7.199, 10.308], [3.931, 3.467, 7.2], [6.352, 2.299, 7.3], [4.395, 0.877, 6.389], [0.125, 0.099, 5.232], [2.744, 9.601, 5.439], [6.237, 3.187, 16.28], [1.277, 0.957, 11.463], [9.46, 7.758, 6.019], [10.592, 10.341, 11.846], [7.792, 2.586, 6.646], [8.871, 6.288, 5.799], [10.637, 7.932, 14.712], [5.412, 3.506, 11.474], [8.621, 2.409, 16.009], [8.246, 1.367, 5.656], [3.424, 10.552, 13.646], [8.867, 2.793, 7.857], [2.439, 0.694, 12.56], [2.251, 5.004, 8.731], [7.91, 5.144, 8.181], [7.181, 6.678, 14.877], [3.472, 9.816, 8.212], [10.381, 9.158, 9.687], [2.506, 3.16, 18.198], [3.772, 8.537, 17.881], [2.029, 10.013, 23.628], [6.46, 8.314, 17.909], [8.169, 10.112, 16.326], [0.454, 10.758, 17.552], [6.283, 6.574, 19.784], [7.271, 6.514, 23.63], [6.227, 10.01, 19.928], [6.384, 5.116, 17.813], [2.343, 8.262, 21.811], [10.086, 10.018, 23.578], [10.083, 6.522, 23.585], [1.927, 3.147, 13.699], [4.072, 3.837, 14.766], [6.124, 1.265, 23.199], [4.873, 4.772, 21.618], [8.715, 6.518, 22.108], [8.976, 9.957, 20.005], [5.094, 8.282, 19.514], [4.873, 1.265, 21.613], [7.599, 4.767, 21.815], [7.754, 6.6, 18.223], [7.598, 1.266, 21.814], [3.732, 6.53, 19.774], [4.829, 6.525, 23.576], [9.018, 6.539, 19.911], [1.301, 4.848, 18.011], [6.127, 4.766, 23.202], [4.985, 1.196, 19.421], [7.597, 8.266, 21.817], [5.169, 4.808, 19.504], [2.346, 1.265, 21.811], [10.125, 1.266, 21.624], [10.085, 3.016, 23.579], [7.272, 10.016, 23.63], [2.344, 4.769, 21.805], [3.461, 10.014, 22.094], [4.83, 10.017, 23.568], [10.137, 1.224, 19.496], [2.29, 9.981, 18.376], [0.881, 1.264, 23.206], [10.124, 4.769, 21.626], [6.123, 8.266, 23.203], [9.063, 3.069, 20.023], [0.881, 4.765, 23.206], [9.083, 8.388, 18.005], [0.878, 8.263, 23.209], [3.691, 9.979, 19.972], [2.027, 6.511, 23.629], [1.028, 9.969, 19.898], [2.028, 3.018, 23.622], [5.939, 0.574, 17.691], [3.745, 3.084, 19.929], [7.623, 3.154, 17.802], [3.464, 6.516, 22.097], [8.713, 10.016, 22.107], [4.83, 3.017, 23.567], [10.322, 4.717, 19.478], [7.272, 3.016, 23.626], [1.192, 8.244, 17.663], [3.333, 1.21, 18.115], [8.715, 3.016, 22.105], [10.41, 8.226, 19.574], [3.462, 3.018, 22.092], [6.186, 2.946, 19.268], [8.473, 1.352, 18.354], [10.126, 8.263, 21.624], [1.036, 6.589, 19.676], [2.448, 6.528, 18.081], [7.616, 10.007, 18.44], [4.873, 8.265, 21.615], [3.724, 4.462, 12.533], [7.243, 1.139, 14.304], [0.942, 2.764, 19.361], [9.976, 7.846, 12.073], [0.2, 3.752, 12.836], [5.308, 9.539, 15.997], [5.86, 7.59, 15.064], [9.701, 10.898, 14.445], [10.165, 9.254, 16.425], [5.159, 4.857, 16.159], [8.83, 2.999, 13.178], [6.576, 5.177, 14.54], [3.667, 1.269, 14.71], [7.319, 3.209, 14.523], [8.906, 4.74, 18.036], [3.88, 4.722, 17.865], [1.935, 8.737, 11.342], [2.923, 6.483, 16.066], [2.159, 7.452, 14.63], [8.789, 1.042, 12.631]]}, "run_times": ["melt and quench of 2 cells with the learned potential PET-MAD, 64 runs (164 atoms): 1,986 to 5,424 s each on 4 vCPUs (AMD EPYC, Intel Xeon).", "r²SCAN relaxation, 128 runs (164 atoms): 110 to 802 s each on 16 vCPUs (AMD EPYC, Intel Xeon).", "HSE06 single point, 4 runs (164 atoms): 373 to 626 s each on 16 vCPUs (AMD EPYC, Intel Xeon)."]}